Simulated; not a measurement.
{"series": "A molecule breaks one of a surface atom's bonds (the etchant: HF; the proton's relay: none; the surface: α-cristobalite SiO₂(101) with 4.9 single silanols per nm²; the site: 1; the atom's end groups at first: F; the reacting element: Sn; the kind of bond: one to the solid; the earlier steps' gas: HF)", "what_changes": "the number of earlier steps on that atom", "about": "These values are gathered from the members' own records, and the series may have further members that aren't given here. A pair of members is compared in the methods that have both. The methods disagree on it if two put it in opposite orders, each by more than any stated margin, and it's otherwise too close to tell if one is within that margin. Signs are counted likewise. A percentage is null where the mean size is within the margin. Agreement between methods doesn't show that they're right.", "quantities": [{"quantity": "the barrier from the lowest earlier minimum on the surface to the saddle, in eV", "methods_and_checks": [{"for": ["0, (*O)₃SnF, bond to *O (a back bond)", "2, (*O)SnF₃, bond to *O (a back bond)"], "about": "Plane-wave PAW DFT on slabs in VASP 6.6.1, with no zero-point terms. A learned potential proposed the structures, r²SCAN+rVV10 converged them, and any other method is a single point on those. Where 17 saddles from the same search were set against experiments, mostly for small molecules on silicon and metals, r²SCAN+rVV10's energy from the gas was off by 0.38 eV on average (70% of their mean size), and too low in 16. Against seven measured activation energies of eliminations from silanes, halodisilanes and germanes in the gas, r²SCAN+rVV10 with zero-point terms was off by 0.18 eV on average (8%), and missed our mark on the changes between like reactions (0.28 eV off, or about 100% of their mean size). On those molecules ωB97M-V (7%) and CCSD(T) (5%) met our marks. The highest step of one atom's removal didn't predict the measured activation energies of eight whole etches of Si and SiO₂, and missed our mark. Three of those, all by halogens or their atoms, had a stage for which no path to a stable product was found, and the other five were off by 0.8 eV on average (about 80%). These checks, and any counts of repeated searches, are from calculations in our DFT code, another code. The quickest 26 of 28 steps that were searched afresh in both codes had the same sort of outcome, though in one a search found only a part of the path. Their r²SCAN+rVV10 barriers and other energies differed by a mean 0.018 eV (under 2%), and by at most 0.05 eV but for two reaction energies (0.13 and 0.28 eV), whose searches probably found different products. The other 2 weren't compared. RPBE has no dispersion term, so can put a state that dispersion binds, as it does a large adsorbed molecule, far too high. The methods' agreement is therefore also counted without it. A value “on a cluster” is a hybrid's on the slab, corrected to the named method on a cluster that is cut from it, and so isn't independent of that hybrid's."}, {"for": ["1, (*O)₂SnF₂, bond to *O (a back bond)"], "about": "Plane-wave PAW DFT on slabs in VASP 6.6.1, with no zero-point terms. A learned potential proposed the structures, r²SCAN+rVV10 converged them, and any other method is a single point on those. Where 17 saddles from the same search were set against experiments, mostly for small molecules on silicon and metals, r²SCAN+rVV10's energy from the gas was off by 0.38 eV on average (70% of their mean size), and too low in 16. Against seven measured activation energies of eliminations from silanes, halodisilanes and germanes in the gas, r²SCAN+rVV10 with zero-point terms was off by 0.18 eV on average (8%), and missed our mark on the changes between like reactions (0.28 eV off, or about 100% of their mean size). On those molecules ωB97M-V (7%) and CCSD(T) (5%) met our marks. The highest step of one atom's removal didn't predict the measured activation energies of eight whole etches of Si and SiO₂, and missed our mark. Three of those, all by halogens or their atoms, had a stage for which no path to a stable product was found, and the other five were off by 0.8 eV on average (about 80%). These checks, and any counts of repeated searches, are from calculations in our DFT code, another code. The quickest 26 of 28 steps that were searched afresh in both codes had the same sort of outcome, though in one a search found only a part of the path. Their r²SCAN+rVV10 barriers and other energies differed by a mean 0.018 eV (under 2%), and by at most 0.05 eV but for two reaction energies (0.13 and 0.28 eV), whose searches probably found different products. The other 2 weren't compared. RPBE has no dispersion term, so can put a state that dispersion binds, as it does a large adsorbed molecule, far too high. The methods' agreement is therefore also counted without it."}], "agreement": {"margin": 0.03, "all methods but CCSD(T) on a cluster and RPBE and ωB97M-V on a cluster": {"on_each_pair's_order": {"agree": 2, "disagree": 1}}, "all methods": {"on_each_pair's_order": {"agree": 2, "disagree": 1}}, "HSE06-D3(BJ) against r²SCAN+rVV10": {"on_each_pair's_order": {"agree": 2, "disagree": 1}, "mean_difference": 0.06, "mean_absolute_difference_as_percent_of_the_mean_size": 19.1}, "rev-vdW-DF2 against r²SCAN+rVV10": {"on_each_pair's_order": {"agree": 3, "disagree": 0}, "mean_difference": -0.0267, "mean_absolute_difference_as_percent_of_the_mean_size": 5.9}, "RPBE against r²SCAN+rVV10": {"on_each_pair's_order": {"agree": 2, "disagree": 1}, "mean_difference": 0.0367, "mean_absolute_difference_as_percent_of_the_mean_size": 27.2}, "ωB97M-V on a cluster against r²SCAN+rVV10": {"on_each_pair's_order": {"agree": 1, "disagree": 0}, "mean_difference": 0.04, "mean_absolute_difference_as_percent_of_the_mean_size": 8.8}}}, {"quantity": "the largest rise on the whole way from the reactants to the products, any desorption included, in eV", "methods_and_checks": [{"for": ["0, (*O)₃SnF, bond to *O (a back bond)", "2, (*O)SnF₃, bond to *O (a back bond)"], "about": "Plane-wave PAW DFT on slabs in VASP 6.6.1, with no zero-point terms. A learned potential proposed the structures, r²SCAN+rVV10 converged them, and any other method is a single point on those. Where 17 saddles from the same search were set against experiments, mostly for small molecules on silicon and metals, r²SCAN+rVV10's energy from the gas was off by 0.38 eV on average (70% of their mean size), and too low in 16. Against seven measured activation energies of eliminations from silanes, halodisilanes and germanes in the gas, r²SCAN+rVV10 with zero-point terms was off by 0.18 eV on average (8%), and missed our mark on the changes between like reactions (0.28 eV off, or about 100% of their mean size). On those molecules ωB97M-V (7%) and CCSD(T) (5%) met our marks. The highest step of one atom's removal didn't predict the measured activation energies of eight whole etches of Si and SiO₂, and missed our mark. Three of those, all by halogens or their atoms, had a stage for which no path to a stable product was found, and the other five were off by 0.8 eV on average (about 80%). These checks, and any counts of repeated searches, are from calculations in our DFT code, another code. The quickest 26 of 28 steps that were searched afresh in both codes had the same sort of outcome, though in one a search found only a part of the path. Their r²SCAN+rVV10 barriers and other energies differed by a mean 0.018 eV (under 2%), and by at most 0.05 eV but for two reaction energies (0.13 and 0.28 eV), whose searches probably found different products. The other 2 weren't compared. RPBE has no dispersion term, so can put a state that dispersion binds, as it does a large adsorbed molecule, far too high. The methods' agreement is therefore also counted without it. A value “on a cluster” is a hybrid's on the slab, corrected to the named method on a cluster that is cut from it, and so isn't independent of that hybrid's."}, {"for": ["1, (*O)₂SnF₂, bond to *O (a back bond)"], "about": "Plane-wave PAW DFT on slabs in VASP 6.6.1, with no zero-point terms. A learned potential proposed the structures, r²SCAN+rVV10 converged them, and any other method is a single point on those. Where 17 saddles from the same search were set against experiments, mostly for small molecules on silicon and metals, r²SCAN+rVV10's energy from the gas was off by 0.38 eV on average (70% of their mean size), and too low in 16. Against seven measured activation energies of eliminations from silanes, halodisilanes and germanes in the gas, r²SCAN+rVV10 with zero-point terms was off by 0.18 eV on average (8%), and missed our mark on the changes between like reactions (0.28 eV off, or about 100% of their mean size). On those molecules ωB97M-V (7%) and CCSD(T) (5%) met our marks. The highest step of one atom's removal didn't predict the measured activation energies of eight whole etches of Si and SiO₂, and missed our mark. Three of those, all by halogens or their atoms, had a stage for which no path to a stable product was found, and the other five were off by 0.8 eV on average (about 80%). These checks, and any counts of repeated searches, are from calculations in our DFT code, another code. The quickest 26 of 28 steps that were searched afresh in both codes had the same sort of outcome, though in one a search found only a part of the path. Their r²SCAN+rVV10 barriers and other energies differed by a mean 0.018 eV (under 2%), and by at most 0.05 eV but for two reaction energies (0.13 and 0.28 eV), whose searches probably found different products. The other 2 weren't compared. RPBE has no dispersion term, so can put a state that dispersion binds, as it does a large adsorbed molecule, far too high. The methods' agreement is therefore also counted without it."}], "agreement": {"margin": 0.03, "all methods but CCSD(T) on a cluster and RPBE and ωB97M-V on a cluster": {"on_each_pair's_order": {"agree": 2, "disagree": 1}}, "all methods": {"on_each_pair's_order": {"agree": 2, "disagree": 1}}, "HSE06-D3(BJ) against r²SCAN+rVV10": {"on_each_pair's_order": {"agree": 2, "disagree": 1}, "mean_difference": -0.0367, "mean_absolute_difference_as_percent_of_the_mean_size": 11.5}, "rev-vdW-DF2 against r²SCAN+rVV10": {"on_each_pair's_order": {"agree": 3, "disagree": 0}, "mean_difference": -0.15, "mean_absolute_difference_as_percent_of_the_mean_size": 19.1}, "RPBE against r²SCAN+rVV10": {"on_each_pair's_order": {"agree": 2, "disagree": 1}, "mean_difference": -0.293, "mean_absolute_difference_as_percent_of_the_mean_size": 43.4}, "ωB97M-V on a cluster against r²SCAN+rVV10": {"on_each_pair's_order": {"agree": 1, "disagree": 0}, "mean_difference": -0.045, "mean_absolute_difference_as_percent_of_the_mean_size": 4.2}}}, {"quantity": "the saddle's energy from the gas, in eV", "methods_and_checks": [{"for": ["0, (*O)₃SnF, bond to *O (a back bond)", "2, (*O)SnF₃, bond to *O (a back bond)"], "about": "Plane-wave PAW DFT on slabs in VASP 6.6.1, with no zero-point terms. A learned potential proposed the structures, r²SCAN+rVV10 converged them, and any other method is a single point on those. Where 17 saddles from the same search were set against experiments, mostly for small molecules on silicon and metals, r²SCAN+rVV10's energy from the gas was off by 0.38 eV on average (70% of their mean size), and too low in 16. Against seven measured activation energies of eliminations from silanes, halodisilanes and germanes in the gas, r²SCAN+rVV10 with zero-point terms was off by 0.18 eV on average (8%), and missed our mark on the changes between like reactions (0.28 eV off, or about 100% of their mean size). On those molecules ωB97M-V (7%) and CCSD(T) (5%) met our marks. The highest step of one atom's removal didn't predict the measured activation energies of eight whole etches of Si and SiO₂, and missed our mark. Three of those, all by halogens or their atoms, had a stage for which no path to a stable product was found, and the other five were off by 0.8 eV on average (about 80%). These checks, and any counts of repeated searches, are from calculations in our DFT code, another code. The quickest 26 of 28 steps that were searched afresh in both codes had the same sort of outcome, though in one a search found only a part of the path. Their r²SCAN+rVV10 barriers and other energies differed by a mean 0.018 eV (under 2%), and by at most 0.05 eV but for two reaction energies (0.13 and 0.28 eV), whose searches probably found different products. The other 2 weren't compared. RPBE has no dispersion term, so can put a state that dispersion binds, as it does a large adsorbed molecule, far too high. The methods' agreement is therefore also counted without it. A value “on a cluster” is a hybrid's on the slab, corrected to the named method on a cluster that is cut from it, and so isn't independent of that hybrid's."}, {"for": ["1, (*O)₂SnF₂, bond to *O (a back bond)"], "about": "Plane-wave PAW DFT on slabs in VASP 6.6.1, with no zero-point terms. A learned potential proposed the structures, r²SCAN+rVV10 converged them, and any other method is a single point on those. Where 17 saddles from the same search were set against experiments, mostly for small molecules on silicon and metals, r²SCAN+rVV10's energy from the gas was off by 0.38 eV on average (70% of their mean size), and too low in 16. Against seven measured activation energies of eliminations from silanes, halodisilanes and germanes in the gas, r²SCAN+rVV10 with zero-point terms was off by 0.18 eV on average (8%), and missed our mark on the changes between like reactions (0.28 eV off, or about 100% of their mean size). On those molecules ωB97M-V (7%) and CCSD(T) (5%) met our marks. The highest step of one atom's removal didn't predict the measured activation energies of eight whole etches of Si and SiO₂, and missed our mark. Three of those, all by halogens or their atoms, had a stage for which no path to a stable product was found, and the other five were off by 0.8 eV on average (about 80%). These checks, and any counts of repeated searches, are from calculations in our DFT code, another code. The quickest 26 of 28 steps that were searched afresh in both codes had the same sort of outcome, though in one a search found only a part of the path. Their r²SCAN+rVV10 barriers and other energies differed by a mean 0.018 eV (under 2%), and by at most 0.05 eV but for two reaction energies (0.13 and 0.28 eV), whose searches probably found different products. The other 2 weren't compared. RPBE has no dispersion term, so can put a state that dispersion binds, as it does a large adsorbed molecule, far too high. The methods' agreement is therefore also counted without it."}], "agreement": {"margin": 0.03, "all methods but CCSD(T) on a cluster and RPBE and ωB97M-V on a cluster": {"on_each_pair's_order": {"agree": 2, "disagree": 0, "too_close_to_tell": 1}}, "all methods": {"on_each_pair's_order": {"agree": 2, "disagree": 0, "too_close_to_tell": 1}}, "HSE06-D3(BJ) against r²SCAN+rVV10": {"on_each_pair's_order": {"agree": 2, "disagree": 0, "too_close_to_tell": 1}, "mean_difference": 0.203, "mean_absolute_difference_as_percent_of_the_mean_size": 62.2}, "rev-vdW-DF2 against r²SCAN+rVV10": {"on_each_pair's_order": {"agree": 2, "disagree": 0, "too_close_to_tell": 1}, "mean_difference": 0.0967, "mean_absolute_difference_as_percent_of_the_mean_size": 29.6}, "RPBE against r²SCAN+rVV10": {"on_each_pair's_order": {"agree": 2, "disagree": 0, "too_close_to_tell": 1}, "mean_difference": 0.487, "mean_absolute_difference_as_percent_of_the_mean_size": 149.0}, "ωB97M-V on a cluster against r²SCAN+rVV10": {"on_each_pair's_order": {"agree": 1, "disagree": 0}, "mean_difference": 0.195, "mean_absolute_difference_as_percent_of_the_mean_size": 72.2}}}, {"quantity": "the adsorption energy, in eV"}, {"quantity": "the reaction energy, in eV", "methods_and_checks": [{"for": ["0, (*O)₃SnF, bond to *O (a back bond)", "2, (*O)SnF₃, bond to *O (a back bond)"], "about": "Plane-wave PAW DFT on slabs in VASP 6.6.1, with no zero-point terms. A learned potential proposed the structures, r²SCAN+rVV10 converged them, and any other method is a single point on those. Where 17 saddles from the same search were set against experiments, mostly for small molecules on silicon and metals, r²SCAN+rVV10's energy from the gas was off by 0.38 eV on average (70% of their mean size), and too low in 16. Against seven measured activation energies of eliminations from silanes, halodisilanes and germanes in the gas, r²SCAN+rVV10 with zero-point terms was off by 0.18 eV on average (8%), and missed our mark on the changes between like reactions (0.28 eV off, or about 100% of their mean size). On those molecules ωB97M-V (7%) and CCSD(T) (5%) met our marks. The highest step of one atom's removal didn't predict the measured activation energies of eight whole etches of Si and SiO₂, and missed our mark. Three of those, all by halogens or their atoms, had a stage for which no path to a stable product was found, and the other five were off by 0.8 eV on average (about 80%). These checks, and any counts of repeated searches, are from calculations in our DFT code, another code. The quickest 26 of 28 steps that were searched afresh in both codes had the same sort of outcome, though in one a search found only a part of the path. Their r²SCAN+rVV10 barriers and other energies differed by a mean 0.018 eV (under 2%), and by at most 0.05 eV but for two reaction energies (0.13 and 0.28 eV), whose searches probably found different products. The other 2 weren't compared. RPBE has no dispersion term, so can put a state that dispersion binds, as it does a large adsorbed molecule, far too high. The methods' agreement is therefore also counted without it. A value “on a cluster” is a hybrid's on the slab, corrected to the named method on a cluster that is cut from it, and so isn't independent of that hybrid's."}, {"for": ["1, (*O)₂SnF₂, bond to *O (a back bond)"], "about": "Plane-wave PAW DFT on slabs in VASP 6.6.1, with no zero-point terms. A learned potential proposed the structures, r²SCAN+rVV10 converged them, and any other method is a single point on those. Where 17 saddles from the same search were set against experiments, mostly for small molecules on silicon and metals, r²SCAN+rVV10's energy from the gas was off by 0.38 eV on average (70% of their mean size), and too low in 16. Against seven measured activation energies of eliminations from silanes, halodisilanes and germanes in the gas, r²SCAN+rVV10 with zero-point terms was off by 0.18 eV on average (8%), and missed our mark on the changes between like reactions (0.28 eV off, or about 100% of their mean size). On those molecules ωB97M-V (7%) and CCSD(T) (5%) met our marks. The highest step of one atom's removal didn't predict the measured activation energies of eight whole etches of Si and SiO₂, and missed our mark. Three of those, all by halogens or their atoms, had a stage for which no path to a stable product was found, and the other five were off by 0.8 eV on average (about 80%). These checks, and any counts of repeated searches, are from calculations in our DFT code, another code. The quickest 26 of 28 steps that were searched afresh in both codes had the same sort of outcome, though in one a search found only a part of the path. Their r²SCAN+rVV10 barriers and other energies differed by a mean 0.018 eV (under 2%), and by at most 0.05 eV but for two reaction energies (0.13 and 0.28 eV), whose searches probably found different products. The other 2 weren't compared. RPBE has no dispersion term, so can put a state that dispersion binds, as it does a large adsorbed molecule, far too high. The methods' agreement is therefore also counted without it."}], "agreement": {"margin": 0.03, "all methods but RPBE": {"on_each_pair's_order": {"agree": 3, "disagree": 0}}, "all methods": {"on_each_pair's_order": {"agree": 2, "disagree": 0, "too_close_to_tell": 1}}, "HSE06-D3(BJ) against r²SCAN+rVV10": {"on_each_pair's_order": {"agree": 3, "disagree": 0}, "mean_difference": 0.107, "mean_absolute_difference_as_percent_of_the_mean_size": 16.3}, "rev-vdW-DF2 against r²SCAN+rVV10": {"on_each_pair's_order": {"agree": 3, "disagree": 0}, "mean_difference": 0.0133, "mean_absolute_difference_as_percent_of_the_mean_size": 22.4}, "RPBE against r²SCAN+rVV10": {"on_each_pair's_order": {"agree": 2, "disagree": 0, "too_close_to_tell": 1}, "mean_difference": -0.09, "mean_absolute_difference_as_percent_of_the_mean_size": 74.5}}}]}